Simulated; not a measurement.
{"formula": "LiAg3HfS4", "space_group": "P-43m", "property": "refractive index and optical absorption", "method": {"name": "r²SCAN by independent particles, moved to HSE06's gap, without excitons, local fields, phonons or spin–orbit coupling", "program": "dft", "known_error": "In our tests on 54 crystals with direct gaps over 1.2 eV, it missed the refractive index measured below the gap by 3% on average, while Abbe numbers were about a quarter too high, and absorption near the edge was often only half the measured."}, "notes": ["The onsets share the error of HSE06's gap. In our tests on nine compounds of Cu with an early transition metal, HSE06 was usually too wide, by 0.3 eV on average, and in two such oxides of Ag it was within 0.25.", "The remaining notes are on the crystal's structure and ground state.", "r²SCAN puts Cu's and Ag's filled d levels too high, so such a compound's gap is typically 0.6 to 1.1 eV too narrow, and can close."], "caution": "Some of these results are doubtful; see the notes after them.", "structure": {"cell": {"a": 6.007}, "sites": [["Li", "1a", 0, 0, 0], ["Ag", "3c", 0, 0.5, 0.5], ["Hf", "1b", 0.5, 0.5, 0.5], ["S", "4e", 0.2659, 0.2659, 0.2659]], "relaxed_in": "r²SCAN", "starting_structure": "a calculated one from the Open Quantum Materials Database"}, "values": {"refractive_index_at_long_wavelengths": 2.27, "electronic_permittivity": 5.17, "refractive_index_at_589_nm": 2.4, "abbe_number": null, "onset_of_direct_absorption_at_1_per_μm_eV": 2.9, "onset_above_band_gap_eV": 0.43, "onset_of_direct_absorption_at_10_per_μm_eV": 3.98, "direct_absorption_at_589_nm_per_μm": 0, "efficiency_of_an_ideal_solar_cell_0.5_μm_thick_by_direct_absorption_percent": 4.6}, "ground_state": {"method": "r²SCAN", "program": "dft", "energy_above_hull_meV_per_atom": 98, "magnetic_order": "none"}, "notes_on_the_results": {"notes": ["Every transition is moved up by 0.71 eV, which makes the least direct gap 2.89 eV, as in HSE06. The band gap in HSE06 is 2.47 eV, and without phonons nothing is absorbed between the two.", "The transition across r²SCAN's least direct gap, at Γ, is allowed: its Kane energy 2|p|²/m is 3.64 eV, as a mean over polarisations. That is summed over the 3 transitions within about 0.03 eV of the lowest.", "Up to 10 eV, the mean ε₂, smoothed by 0.1 eV, has peaks of 8.8 at 4.7 eV, 4.6 at 7.1 eV and 7.0 at 9.1 eV.", "The index rises by 0.1158 from 656 to 486 nm, for an Abbe number of 12.1, which doesn't count, since with phonons the crystal would absorb some of that light across its indirect gap.", "Sunlight (AM1.5G) offers 6.6 mA/cm² above the band gap of 2.47 eV, of which a film 500 nm thick on a mirror, with no reflection at its front, absorbs 2.4 by direct transitions. With only the radiative loss of a perfect absorber with that gap, a film's efficiency would be 4.6%. With so indirect a gap a real film also absorbs with a phonon's help, as silicon does, and could be far more efficient.", "Spin–orbit coupling, which is left out, narrows the least direct gap by 0.08 eV, and may move the onsets by as much."]}, "run_times": {"this_property": ["HSE06 single point with band energies (9 atoms, 54 k-points, bands at 2 k-points): 17 s on 16 vCPUs (Intel Xeon).", "r²SCAN single point with independent-particle optics (9 atoms, 5×5×5 k-mesh, 101 bands, k·p interpolation between the k-points): 22 s on 4 vCPUs (Intel Xeon).", "r²SCAN single point with independent-particle optics (9 atoms, 5×5×5 k-mesh, 1 k-point for the optics, 21 empty bands): 10 s on 4 vCPUs (Intel Xeon).", "Together these used 6.7 vCPU-minutes."]}}